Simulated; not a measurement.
{"formula": "V3Pt", "space_group": "Pm-3n", "property": "altermagnetism and spin splitting", "method": {"name": "r²SCAN", "program": "dft", "known_error": "Its classing of a given order agreed with a second analysis for all 137 antiferromagnets in our tests, so it is as sure as the calculated order and structure."}, "notes": ["The values leave out spin–orbit coupling.", "The remaining notes are on the crystal's structure and ground state.", "r²SCAN can give a metal moments that are too large, or that the real one lacks, and can choose the wrong order."], "values": {"is_altermagnet": false, "largest_spin_moment_within_a_sphere_μB": 0.71}, "structure": {"cell": {"a": 4.794}, "sites": [["V", "6c", 0.25, 0, 0.5], ["Pt", "2a", 0, 0, 0]], "relaxed_in": "r²SCAN", "starting_structure": "a measured one from the Crystallography Open Database"}, "ground_state": {"method": "r²SCAN", "program": "dft", "energy_above_hull_meV_per_atom": 0, "magnetic_order": "antiferromagnetic"}, "notes_on_the_results": {"notes": ["In the calculated order, spins are opposed in all of the V–V pairs at 2.40 Å and in half at 2.94 Å. The real crystal's pattern can be another.", "It isn't an altermagnet, since an inversion takes one spin's atoms to the other's, which makes the two spins' bands the same at every k-point. None of the orders that were searched is one."]}}